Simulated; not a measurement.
{"formula": "Rb2PbAs2O7", "space_group": "C2/c", "property": "relaxed structure and formation energy", "method": {"name": "r²SCAN", "program": "dft", "known_error": "On oxides and halides in our tests, it missed measured formation enthalpies by 0.07 eV per atom and volumes by 1% on average. Its competing phases and elements may have used any of our builds. Put on one zero, their energies agreed within 0.13 meV per atom in nine of ten, but about one magnetic run in fifty ended in another state."}, "notes": ["A learned potential took the relaxation's first steps, and DFT finished it. No distortion of lower symmetry was looked for, except any that an order of spins or orbitals brings, so the crystal may be unstable against one.", "The values with spin–orbit coupling rest on a further run, with no atom moved. All the others leave it out. In our tests on four compounds of Pb, formation energies lay 0.12 eV per atom below measured enthalpies on average without the coupling, and 0.03 below with it.", "The hull is built from a list of measured and predicted phases of these elements, in the same method. Most of those were relaxed by a learned potential and then loosely by DFT, which in a few left the potential's cell as it was.", "Without spin–orbit coupling, which lowers free atoms of Tl, Pb, Bi and Po, the cohesive energy is too high.", "A label such as O1 counts that element's sites, in the structure's order.", "The formation energy is relative to bcc Rb, fcc Pb, black As (not its usual form) and O₂ molecules.", "Our list of phases has no other structure of this formula, so none was compared.", "The gap in r²SCAN is typically 20 to 30% too narrow, by our tests.", "With spin–orbit coupling a gap in r²SCAN is usually too narrow, so it needn't be nearer the real one than the gap without."], "structure": {"cell": {"a": 10.644, "b": 6.047, "c": 13.828, "beta": 107.34}, "sites": [["Rb", "8f", 0.1499, 0.2092, 0.6702], ["Pb", "4c", 0.25, 0.25, 0], ["As", "8f", 0.0262, 0.2817, 0.3679], ["O", "4e", 0, 0.1372, 0.25], ["O", "8f", 0.1059, 0.484, 0.8589], ["O", "8f", 0.1115, 0.0971, 0.4508], ["O", "8f", 0.1274, 0.3258, 0.1268]], "relaxed_in": "r²SCAN", "before_relaxation": {"source": "a guess, made by putting other elements into another crystal's structure, and relaxing or resizing it with learned potentials", "space_group": "C2/c", "cell": {"a": 10.626, "b": 6.069, "c": 13.885, "beta": 107.45}, "sites": [["Rb", "8f", 0.1515, 0.2148, 0.6682], ["Pb", "4c", 0.25, 0.25, 0], ["As", "8f", 0.0243, 0.2776, 0.3671], ["O", "4e", 0, 0.1332, 0.25], ["O", "8f", 0.1031, 0.4865, 0.86], ["O", "8f", 0.1108, 0.0951, 0.4504], ["O", "8f", 0.1309, 0.3194, 0.1297]]}}, "values": {"formation_energy_eV_per_atom": -1.656, "energy_above_hull_meV_per_atom": 0, "cohesive_energy_eV_per_atom": 4.15, "band_gap_eV": 3.71, "gap_is_direct": false, "least_direct_gap_eV": 3.95, "density_g_per_cm3": 5.0, "volume_Å3_per_atom": 17.7, "magnetic_order": "none", "formation_energy_with_spin_orbit_eV_per_atom": -1.625, "band_gap_with_spin_orbit_eV": 3.5, "least_direct_gap_with_spin_orbit_eV": 3.74, "dimensions_of_bonding": 3, "is_polar": false, "nearest_neighbours_Å": {"As–O": 1.66, "Pb–O": 2.52, "Rb–O": 2.87}, "neighbours": {"Rb": "9 O at 2.87 to 3.35 Å [2 more O at 3.63 to 3.68 Å]", "Pb": "6 O (2 at 2.52, 2 at 2.53 and 2 at 2.54 Å) [PbO₆ octahedron, angles 83 to 97°]", "As": "4 O (1 at 1.66, 2 at 1.68 and 1 at 1.80 Å) [AsO₄ tetrahedron, angles 102 to 116°]", "O1": "2 As at 1.80 Å (122° apart) and 2 Rb at 3.03 Å", "O2 and O4": "1 As at 1.68 Å, 1 Pb at 2.52 to 2.53 Å (As–O–Pb 128 to 136°) and 3 Rb at 2.87 to 3.29 Å", "O3": "1 As at 1.66 Å, 1 Pb at 2.54 Å (As–O–Pb 153°) and 2 Rb at 3.02 and 3.35 Å"}, "shortest_distances_of_other_pairs_Å": {"Rb–As": 3.47, "Rb–Rb": 3.97, "Rb–Pb": 3.99}, "lowest_mixture_of_other_formulas": [{"formula": "RbPb4(AsO4)3", "space_group": "P6_3", "share_of_atoms": 0.417, "formation_energy_eV_per_atom": -1.524, "structure_is_by_analogy": true}, {"formula": "Rb5As3O10", "space_group": "P2_12_12_1", "share_of_atoms": 0.375, "formation_energy_eV_per_atom": -1.782, "structure_is_by_analogy": true}, {"formula": "RbAsO3", "space_group": "P2_1/c", "share_of_atoms": 0.208, "formation_energy_eV_per_atom": -1.665, "structure_is_from": "Alexandria"}], "energy_above_that_mixture_meV_per_atom": -6}, "notes_on_the_results": {"notes": ["Through its 6 O, Pb shares corners with 6 As. Through its 4 O, As shares corners with 3 Pb and 1 As (As–O–As 122°). That count leaves out Rb.", "The relaxed crystal is itself among the listed phases, one built by analogy with a form of Rb₂PbP₂O₇.", "No moments survive from a start with parallel spins.", "The band gap is indirect, from the zone-boundary point k = (1, 0, 0) to Γ. The least direct gap lies at Γ. Here k is in the reciprocal axes of the conventional cell."]}, "run_times": {"relaxation_and_ground_state": ["The learned potential PET-MAD, first guess at the structure, which DFT may not use (24 atoms): 12 s on 4 vCPUs (AMD EPYC).", "r²SCAN single point, 2 runs (24 atoms): 13 s (30 k-points, spin-polarised) and 13 s (100 k-points) on 16 vCPUs (Intel Xeon).", "r²SCAN single point (24 atoms, 15 k-points): 17 s on 4 vCPUs (Intel Xeon).", "r²SCAN relaxation (24 atoms, 30 k-points, 5 steps): 11 s on 16 vCPUs (Intel Xeon).", "r²SCAN single point with band energies, 2 runs (24 atoms, 30 k-points): 11 s (bands at 10 k-points) and 20 s (bands at 64 k-points) on 16 vCPUs (Intel Xeon).", "r²SCAN+SOC single point with band energies, 2 runs (24 atoms, 15 k-points): 19 s (bands at 10 k-points) and 25 s (with a search for the band edges over many further k-points) on 16 vCPUs (Intel Xeon).", "Together these used 32 vCPU-minutes."]}}